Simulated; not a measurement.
{"formula": "BaZnSi", "space_group": "Pmmm", "property": "electric field gradients and quadrupole couplings", "method": {"name": "r²SCAN", "program": "dft", "known_error": "In our tests on 74 crystals, 83 quadrupole couplings of various elements lay typically 10% from the measured ones, and within 25% four times in five, though small ones can be far off."}, "notes": ["The gradients are for atoms at rest. Vzz is the tensor's principal value of largest size. A coupling is the size of eQVzz/h, for the isotope's tabulated quadrupole moment Q (Stone, IAEA, INDC(NDS)-0833, 2021). A site's number counts its element's sites in the structure's order."], "caution": "Some of these results are doubtful; see the notes after them.", "structure": {"cell": {"a": 4.307, "b": 4.958, "c": 7.524}, "sites": [["Ba", "1a", 0, 0, 0], ["Ba", "1d", 0.5, 0, 0.5], ["Zn", "2r", 0, 0.5, 0.3257], ["Si", "2t", 0.5, 0.5, 0.1618]], "relaxed_in": "r²SCAN", "starting_structure": "a calculated one from the Alexandria database"}, "values": {"sites": {"Ba1": {"Vzz_1e21_V_per_m2": -5.83, "asymmetry": 0.47, "isotope": "137Ba", "quadrupole_coupling_size_MHz": 33.3, "highest_NQR_line_MHz": 17.2}, "Ba2": {"Vzz_1e21_V_per_m2": 14.1, "asymmetry": 0.35, "isotope": "137Ba", "quadrupole_coupling_size_MHz": 80.5, "highest_NQR_line_MHz": 41.1}, "Zn": {"Vzz_1e21_V_per_m2": 9.42, "asymmetry": 0.05, "Vzz_axis": "along b", "isotope": "67Zn", "quadrupole_coupling_size_MHz": 27.8, "highest_NQR_line_MHz": 8.33}, "Si": {"Vzz_1e21_V_per_m2": 1.5, "asymmetry": 0.24}}}, "ground_state": {"method": "r²SCAN", "program": "dft", "energy_above_hull_meV_per_atom": 43, "magnetic_order": "none"}, "notes_on_the_results": {"notes": ["At Ba1, Ba2 and Si, a coarser mesh of k-points may change the gradient by up to a quarter, or by 0.04 × 10²¹ V/m² where it is small.", "The remaining notes are on the crystal's structure and ground state.", "The crystal lies 43 meV per atom above another structure of this formula, a measured one (COD 1527803) in space group P6_3/mmc."]}, "run_times": {"this_property": ["r²SCAN single point with electric field gradients (6 atoms, 2,464 k-points): 21 s on 16 vCPUs (Intel Xeon).", "r²SCAN single point with electric field gradients (6 atoms, 1,080 k-points): 43 s on 4 vCPUs (Intel Xeon).", "Together these used 8.5 vCPU-minutes."]}}